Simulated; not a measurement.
{"formula": "Mg4Pt7Ga6", "space_group": "Im-3m", "property": "relaxed structure and formation energy", "method": {"name": "r²SCAN", "program": "our DFT code", "known_error": "On alloys and other crystals with few anions or none in our tests, it missed measured formation enthalpies by 0.05 eV per atom and volumes by 1.5% on average. Its competing phases and elements may have used any of our builds. Put on one zero, their energies agreed within 0.13 meV per atom in nine of ten, but about one magnetic run in fifty ended in another state."}, "notes": ["A learned potential took the relaxation's first steps, and DFT finished it. No distortion of lower symmetry was looked for, except any that an order of spins or orbitals brings, so the crystal may be unstable against one.", "The values with spin–orbit coupling rest on a further run, with no atom moved. All the others leave it out. In our tests on six compounds, our DFT code and VASP differed by 0.01 eV per atom on average in the coupling's effect on the formation energy.", "The hull is built from a list of measured and predicted phases of these elements, in the same method. Most of those were relaxed by a learned potential and then loosely by DFT, which in a few left the potential's cell as it was.", "In our tests the cohesive energies of 22 transition metals missed by 0.4 eV per atom on average, and a compound carries its elements' errors in proportion.", "The states at the Fermi level are averaged over about 0.1 eV.", "A label such as Pt1 counts that element's sites, in the structure's order.", "The formation energy is relative to hcp Mg, fcc Pt and α-Ga.", "Our list of phases has no other structure of this formula, so none was compared."], "values": {"formation_energy_eV_per_atom": -0.77, "energy_above_hull_meV_per_atom": 3, "cohesive_energy_eV_per_atom": 4.51, "band_gap_eV": 0.0, "states_at_fermi_level_per_eV_per_atom": 0.34, "unenhanced_sommerfeld_coefficient_mJ_per_K2_per_mol_of_atoms": 0.8, "density_g_per_cm3": 11.38, "volume_Å3_per_atom": 16.14, "magnetic_order": "none", "formation_energy_with_spin_orbit_eV_per_atom": -0.748, "band_gap_with_spin_orbit_eV": 0.0, "states_at_fermi_level_with_spin_orbit_per_eV_per_atom": 0.34, "dimensions_of_bonding": 3, "is_polar": false, "nearest_neighbours_Å": {"Pt–Ga": 2.53, "Mg–Pt": 2.89}, "neighbours": {"Mg": "6 Pt at 2.89 Å and 6 Ga at 2.94 Å [distorted cuboctahedron]", "Pt1": "6 Ga at 2.53 Å [octahedron]", "Pt2": "4 Ga at 2.57 Å, 4 Pt at 2.89 Å and 4 Mg at 2.89 Å [cuboctahedron]", "Ga": "5 Pt (1 at 2.53 and 4 at 2.57 Å) and 4 Mg at 2.94 Å"}, "shortest_distances_of_other_pairs_Å": {"Ga–Ga": 3.12}, "lowest_mixture_of_other_formulas": [{"formula": "MgPtGa", "space_group": "Pnma", "share_of_atoms": 0.529, "formation_energy_eV_per_atom": -0.782, "structure_is_by_analogy": true}, {"formula": "PtGa", "space_group": "P6_3/mmc", "share_of_atoms": 0.314, "formation_energy_eV_per_atom": -0.708, "structure_is_from": "Alexandria"}, {"formula": "Mg3Pt4Ga", "space_group": "I4/mmm", "share_of_atoms": 0.157, "formation_energy_eV_per_atom": -0.876, "structure_is_from": "Alexandria"}], "energy_above_that_mixture_meV_per_atom": 3}, "structure": {"cell": {"a": 8.188}, "sites": [["Mg", "8c", 0.25, 0.25, 0.25], ["Pt", "2a", 0, 0, 0], ["Pt", "12d", 0.25, 0, 0.5], ["Ga", "12e", 0.3094, 0, 0]], "relaxed_in": "r²SCAN", "before_relaxation": {"source": "a calculated one from the Alexandria database", "space_group": "Im-3m", "cell": {"a": 8.265}, "sites": [["Mg", "8c", 0.25, 0.25, 0.25], ["Pt", "2a", 0, 0, 0], ["Pt", "12d", 0.25, 0, 0.5], ["Ga", "12e", 0.3089, 0, 0]]}}, "notes_on_the_results": {"notes": ["The relaxed crystal is itself among the listed phases, one from Alexandria.", "No lower state came from starting with parallel spins."]}, "run_times": {"relaxation_and_ground_state": ["The learned potential PET-MAD, first guess at the structure, which DFT may not use (17 atoms): 11 s on 4 vCPUs (AMD EPYC).", "Our DFT code, r²SCAN single point, 5 runs (17 atoms): from 10 s (5×5×5 k-mesh, light settings) to 19 s (7×7×7 k-mesh) on 4 vCPUs (Intel Xeon), summing to 76 s.", "Our DFT code, r²SCAN relaxation (17 atoms, 6×6×6 k-mesh, 5 steps): 13 s on 16 vCPUs (AMD EPYC).", "Our DFT code, r²SCAN single point with band energies (17 atoms, 6×6×6 k-mesh, bands at 50 k-points): 8 s on 16 vCPUs (AMD EPYC).", "Our DFT code, r²SCAN single point with density of states (17 atoms, 4×4×4 k-mesh, 8×8×8 k-mesh for the density of states): 26 s on 4 vCPUs (Intel Xeon).", "Our DFT code, r²SCAN+SOC single point with density of states (17 atoms, 4×4×4 k-mesh, 8×8×8 k-mesh for the density of states): 18 s on 16 vCPUs (AMD EPYC).", "Together these used 18 vCPU-minutes."]}}